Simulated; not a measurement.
{"fragment": "H2O", "formula": "H2O", "covered_by": "Br*, 7 in the cell, or 6.3 a nm²", "face": "Mo(321)", "about": "Part of a network of reactions for the thermal atomic layer deposition of Mo on itself. The slab was cut from the crystal at rev-vdW-DF2's lattice (a = 3.149 Å), and is 8.2 Å thick, with its lowest 45% of atoms held. It has narrow (110) terraces, between close-packed steps. In rev-vdW-DF2's tests of this slab with Cl, CO and an adatom, a finer k-mesh than the energies' moved an energy of adsorption by up to 0.02 eV (0.9%), a wider cell (where the site was the same) by 0.010 eV (0.5%), and more held layers by 0.007 eV (0.4%), where the percentages are of those energies' mean size.", "method": "Plane-wave PAW DFT in our DFT code. rev-vdW-DF2 made the structures and vibrations, from starts that learned potentials proposed, and r²SCAN+rVV10, optB88-vdW and RPBE are single points on those structures. optB88-vdW is close kin to rev-vdW-DF2, so their agreement shows little. RPBE has no dispersion, so it binds large fragments too weakly, to the slab and to each other. A star marks what is adsorbed. Energies are electronic, with no zero-point energy unless they say so. PET-MAD ran with D3 dispersion. The slab is Mo66, with its lowest 30 atoms held, in a cell of 1.11 nm² by 25 Å, with a dipole correction. Its k-mesh is 2×2 shifted for structures and 3×3 for energies, which are extrapolated from a Gaussian smearing of 0.2 eV. Each energy had a search for lower electronic states. rev-vdW-DF2's also tested for a magnet, and the other methods have spin only where it found one. In a bond or a structure the slab's atoms are marked (s) and the layer's (l), and z is from the slab's highest atom under the layer alone. Atoms count as bonded within 1.22 times the sum of their covalent radii plus 0.1 Å, and hollows of different stacking aren't told apart. Wavenumbers are with the slab held still, so by the reduced mass the stretch of a bond to one of its atoms is too low, by up to about half where that atom is much the lighter. The layer is held still too, so the stretch of a heavy atom's bond to one of its light atoms can be several times too low. The layer's copies are spectators, and whatever the equation names is added to them. Every structure has that same count, which stay whole on the slab but are arranged anew, and its energy is taken against the layer alone, as its own search arranged it, which needn't be the lowest way. What is added can squeeze the spectators into the rest of a small cell, which can cost more than on a wide face at this coverage. Only a metal atom that is added, bare or in a complex, may bond to spectators, and not if one of its ligands is their like. Any other bond to one counts as another species, and so as another step. Whether such a layer would form, or last at a process's temperature, isn't tested here.", "the_layer_alone_in_rev-vdW-DF2": {"copies_by_their_bonds": {"Br to 3 Mo": 4, "Br to 2 Mo": 3}}, "known_errors": ["Against 9 binding energies of H, O and small molecules on Ru, Rh and Ir, derived from measurements, the mean absolute error was 0.33 eV (29% of the mean size) in rev-vdW-DF2, 0.49 (43%) in r²SCAN+rVV10, 0.33 (29%) in optB88-vdW and 0.29 (25%) in RPBE. In rev-vdW-DF2, all of them were too strong. RPBE's error is mostly that of NH₃ and two alkanes, which it binds too weakly or not at all. In rev-vdW-DF2, 7 differences between them of over 0.2 eV (0.61 on average) were 25% off, and 100% had the right sign. So rev-vdW-DF2 missed our pass mark (0.2 eV and 25%, with differences under 50% off and 85% right in sign). Trends between faces are barely tested. No measured case had a halogen, a precursor or a large ligand, or was on Mo or a compound.", "That check is of clean faces. Among spectators only two values were checked, water's binding among O on Ru and CO's barrier to burning among O on Rh (with 0.44 of a layer, against the measured 0.5), and the mean absolute error was 0.18 eV (20% of the mean size) in rev-vdW-DF2, 0.33 (37%) in r²SCAN+rVV10, 0.18 (21%) in optB88-vdW and 0.27 (30%) in RPBE. These are too few for a pass.", "A lower arrangement may exist. A fragment that is no step's reactant has seldom had such a start.", "Of 161 random states and tops on covered faces, a search twice as long from another seed found one lower by over 0.1 eV for 29 (18%), by 1.12 eV at most, and only a higher one for 25. It found one for 1 of the 2 that had none.", "In 14 random cases with no spin in the narrower cells, VASP's r²SCAN+rVV10 gave the saddles' heights over their two ends within 0.008 eV of this program's on average (1.0% of their mean size), and 0.04 eV at worst."], "search": "The learned potential PET-MAD relaxed 68 starts, and then 32 changes to the lowest. Another learned potential relaxed the lowest again. DFT relaxed 5 of the proposed structures.", "reaction": "H2O(g) → H2O*", "its_energy_eV": {"covered": {"rev-vdW-DF2": -0.6, "r²SCAN+rVV10": -0.74, "optB88-vdW": -0.61, "RPBE": -0.06, "range": "0.68 eV, 135% of their mean size (0.14 eV without RPBE)", "signs": "agree"}, "clean": {"rev-vdW-DF2": -0.85, "r²SCAN+rVV10": -0.98, "optB88-vdW": -0.85, "RPBE": -0.47}}, "rise_from_the_clean_face_eV": {"rev-vdW-DF2": 0.25, "r²SCAN+rVV10": 0.24, "optB88-vdW": 0.24, "RPBE": 0.41, "range": "0.17 eV, 60% of their mean size (0.01 eV without RPBE)", "signs": "agree"}, "in_rev-vdW-DF2": {"bonded": "O to 1 Mo", "bonded_on_the_clean_face": "O to 1 Mo", "bonds_to_the_slab_Å": {"O1–Mo(s)": [2.3]}, "own_bonds_Å": {"O1–H2": 0.99, "O1–H3": 0.98}, "bader_charge_e": -0.03, "bader_charges_e": {"O1": -1.16, "H2": 0.56, "H3": 0.57}, "work_function_eV": {"the_layer_alone": 4.72, "with_it": 4.6}, "wavenumbers_cm-1": "118 182 249 296 482 604 1493 3314 3559", "to_the_nearest_spectators_Å": ["H3–Br(l) 2.62", "H2–Br(l) 3.05", "H2–Br(l) 3.45"], "structure_Å": "O1 0.00 0.00 1.69; H2 0.34 0.80 1.21; H3 0.72 -0.32 2.27; Mo(s) -0.52 -1.53 0.05; Br(l) 0.47 -2.93 2.22; Br(l) 3.14 1.88 1.75; Br(l) -0.37 4.16 1.51"}, "run_times": ["a search for a fragment's layers with the learned potential PET-MAD (80 atoms): 1,200 s on 16 vCPUs (AMD EPYC).", "anneals by molecular dynamics, and relaxations with a learned potential, and not DFT (73 atoms): 96 s on one shared H100.", "relaxations with a learned potential, and not DFT, 2 runs (73 to 76 atoms): 1 s each on one shared H100.", "rev-vdW-DF2 relaxation of a slab in our DFT code, 9 runs (73 to 76 atoms): 66 to 462 s each on 16 vCPUs (AMD EPYC, Intel Xeon).", "rev-vdW-DF2 single point on a slab in our DFT code, with a search for lower electronic states, 4 runs (73 to 76 atoms): 28 to 629 s each on 16 vCPUs (AMD EPYC).", "a search for a fragment's poses with the learned potential PET-MAD (69 atoms): 110 s on 16 vCPUs (AMD EPYC).", "a search for a fragment's poses among spectators with the learned potential PET-MAD (76 atoms): 237 s on 16 vCPUs (AMD EPYC).", "r²SCAN+rVV10 single point on a slab in our DFT code, with a search for lower electronic states, 2 runs (73 to 76 atoms): 146 to 178 s each on 16 vCPUs (AMD EPYC).", "optB88-vdW single point on a slab in our DFT code, with a search for lower electronic states, 2 runs (73 to 76 atoms): 58 to 80 s each on 16 vCPUs (AMD EPYC, Intel Xeon).", "RPBE single point on a slab in our DFT code, with a search for lower electronic states, 2 runs (73 to 76 atoms): 48 to 107 s each on 16 vCPUs (AMD EPYC, Intel Xeon).", "rev-vdW-DF2 force constants of an adsorbate by finite differences in our DFT code (76 atoms): 333 s on 16 vCPUs (AMD EPYC)."]}